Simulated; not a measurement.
{"film": "amorphous In–Ga–Zn oxide (In:Ga:Zn = 1:1:4)", "defect": "one added H", "method": "Plane-wave PAW DFT in VASP 6.6.1, with the potentials In_d, Ga_d_GW, Zn, O and H, at 450 eV, in a periodic amorphous cell of about 72 metal atoms, made self-consistent at the one k-point (¼, ¼, ¼). Each run begins with a rough one in PBEsol, which in a charged cell gives a BRMIX warning, as it starts from neutral atoms. Every run is a single point at a structure that r²SCAN relaxed in our DFT code, in a cell that a learned potential had quenched. A defect's structure is a minimum from a search about one site. It needn't be the lowest there, nor its charge the stable one. The cell has one defect for about 100 O, and a uniform background cancels any charge. Its O are matched to the perfect film's by the least movement, which also names any vacant site, and a distance from the defect is from the nearest of that site and its H. r²SCAN and LAK are meta-GGAs, and HSE06 is a screened hybrid. A shift is a core electron's binding energy, as XPS sees it, less its element's mean in the perfect cell. An initial-state shift has no hole, and is that of the depth of r²SCAN's 1s level, for the metals too. A shift with the hole comes from the cost in total energy of taking an electron from one atom's O 1s, In 3d, Ga 2p or Zn 2p shell and out of the cell, while the valence electrons relax, without spin, and the atoms and the other core electrons are held. That cost less the 1s level's depth is set against its mean over eight O, or two atoms of that metal, drawn at random from the perfect cell, and the difference is added to the initial-state shift. A defect's cell is aligned with the perfect one on the levels of the half of the atoms that lie furthest from the defect. The atoms described are any hydroxyl's O, the nearest metal to any H on metal and, where electrons are trapped, the nearby metal or pair of metals whose spheres gain most s electrons in r²SCAN. Beside an H, those must also match the metals that hold the electrons in our DFT code. If that leaves no O or no metal, the most changed one is added, which is that within 4 Å whose 1s level the defect moves most, up or down. In, Ga and Zn count as bonded to O within 2.65, 2.35 and 2.5 Å, and to H within 2.45, 2.2 and 2.25, and H to O within 1.3.", "film's_making": "The film is modelled by 6 cubic, periodic and stoichiometric cells of 156 atoms, with no surface and no hydrogen of their own. A learned potential cooled each from a melt, at 10 K/ps from 1,900 to 700 K, at no pressure. 2 more of this film's cells were dropped for beginning to crystallise. r²SCAN relaxed the cells to zero pressure, though a cube keeps a shear stress of about 1 GPa, and aged them: it put a vacancy (neutral, and +2) or a proton at each O, or a hydride beside each metal atom, relaxed, undid that and relaxed again, and kept any form that was over 0.04 eV lower with no O–O or metal–metal bond. A wider search can still find lower ones. A sputtered or ALD film isn't made so, and its structure may differ.", "known_errors": "An initial-state shift can have the wrong sign beside a defect: in our first 450 or so defects, r²SCAN's hole added 0.4 to 1.0 eV at a hydroxyl, and took 0.3 to 1.0 eV from a metal with trapped electrons, 0.2 ± 0.1 from a hydride's metal and 0.1 ± 0.2 from an O beside a vacancy. Beside a charged defect that was alone, with no free carriers, the shifts would be roughly 0.2 eV higher for each positive charge and lower for each negative one, which can be 100% of them, and that isn't added. The few drawn atoms leave the zero of the shifts with a hole unsure by about 0.04 eV, or 8% of a shift of 0.5 eV. In five defects' cells, a cutoff of 600 eV or four k-points moved r²SCAN's shifts by at most 0.01 eV, or 2% of their mean size. Between gases, such shifts were within about 5% of those of PySCF with all electrons, though each metal had only two or three gases. No larger cell was tried, and no second code has repeated a film.", "lab_check": "Against hydroxyls' measured O 1s shifts in eight crystalline hydroxides and oxyhydroxides, r²SCAN's were 14% (0.16 eV) off on average, mostly too small, which passes our bar of 25%. LAK's and HSE06's were 12% off. In amorphous InGaZnO₄, ZnGa₂O₄ and ZnAl₂O₄, seven separations of O 1s from a metal's line, less the same in that metal's own oxide, were 92% (0.23 eV) off in r²SCAN, which misses that bar, though the sources themselves scatter by 0.1 to 0.3 eV. The shifts of metal–metal bonds in GaSe and InSe had the right sign and were 33% too small, but are too few for a test. No shift at a vacancy or a hydride was checked.", "series": "XPS shifts: added H atoms in amorphous In–Ga–Zn oxide (In:Ga:Zn = 1:1:4)", "cell": {"name": "cell 3, site 145", "atoms_with_no_defect": "In12 Ga12 Zn48 O84", "side_Å": 12.46, "film's_density_g/cm³": 5.7}, "charge": "−1", "hydrogen_is": "H on metal", "atoms_within_4_Å_of_the_defect_or_described_below,_by_their_numbers_in_this_cell,_xyz_in_Å": "H 156: 0.00 0.00 0.00; Zn 42: 0.77 -1.21 0.86; Zn 49: -1.18 -0.49 -1.18; O 134: -2.30 -1.17 0.24; O 154: 2.23 -0.10 1.50; O 145: -0.05 2.69 -0.18; O 98: 0.15 -0.83 -2.62; In 7: -1.83 -0.42 2.12; Ga 12: -1.84 2.35 -0.25; O 72: -0.09 -1.47 2.63; O 151: 0.96 -2.86 -0.26; O 116: -2.27 1.23 -1.63; O 77: -2.44 1.58 1.33; Zn 66: 1.79 0.23 -2.84; Zn 58: 3.43 0.66 0.17; Zn 45: 2.64 -2.10 -0.97; O 79: 3.16 -0.34 -1.50; Zn 46: 1.89 1.20 2.89; Zn 31: 0.49 -2.85 -2.27; Zn 68: 0.70 3.36 -1.78; Zn 27: 0.57 3.56 1.43; O 92: 0.33 2.38 3.07; O 95: -2.63 -1.27 -2.61", "about_this_form": ["This form came from a search for H on metal, which usually isn't the lowest at this charge: in r²SCAN a hydroxyl beside a metal–metal bond is often lower."], "atoms": [{"line": "O 1s of atom 72", "is": "the most changed O within 4 Å", "neighbours_(and_how_many_O_each_metal_has)": "Zn at 1.99 Å (3 O), Zn at 2.00 Å (4 O), Zn at 2.03 Å (4 O), In at 2.10 Å (5 O)", "from_the_defect_Å": 3.02, "in_the_perfect_film": "Zn at 1.97 Å (4 O), Zn at 1.98 Å (4 O), Zn at 2.02 Å (4 O), In at 2.10 Å (5 O)", "moved_from_there_Å": 0.22, "initial-state_shift_in_r²SCAN_eV": 0.14, "of_which_the_change_from_the_perfect_film_eV": 0.36, "shift_with_the_hole_eV": {"r²SCAN": -0.03, "LAK": -0.05, "HSE06": -0.03}}, {"line": "Zn 2p of atom 42", "is": "the nearest metal to an H on metal", "neighbours": "O at 1.94, 1.99 and 2.01 Å; H at 1.67 Å; nearest metal Zn at 2.76 Å", "from_the_defect_Å": 1.67, "in_the_perfect_film": "O at 1.94, 1.97, 1.99 and 2.02 Å; nearest metal Zn at 2.80 Å", "moved_from_there_Å": 0.24, "initial-state_shift_in_r²SCAN_eV": 0.3, "of_which_the_change_from_the_perfect_film_eV": 0.57, "shift_with_the_hole_eV": {"r²SCAN": 0.03, "LAK": -0.02, "HSE06": 0.01}}], "other_atoms_within_4_Å": {"columns": "the atom (and its neighbours), its distance from the defect in Å, its initial-state shift in r²SCAN, and the change in that from the perfect film, in eV", "rows": ["Zn 49 (4 O and 1 H, was 4 O) 1.74 0.03 0.12", "O 134 (InZn2) 2.59 -0.93 -0.31", "O 154 (Zn4) 2.69 -0.48 -0.12", "O 145 (GaZn2) 2.70 -0.08 -0.11", "O 98 (InZn3) 2.76 0.21 -0.19", "In 7 (5 O) 2.83 -0.06 -0.06", "Ga 12 (4 O) 2.99 0.03 -0.04", "O 151 (Zn4) 3.03 0.17 0.08", "O 116 (InGaZn2) 3.05 0.42 -0.06", "O 77 (InGaZn2) 3.19 0.71 -0.03", "Zn 66 (4 O) 3.37 -0.19 0.00", "Zn 58 (4 O) 3.50 -0.43 -0.01", "Zn 45 (4 O) 3.51 0.24 0.04", "O 79 (Zn4) 3.51 -0.04 -0.04", "Zn 46 (4 O) 3.65 0.31 -0.01", "Zn 31 (4 O) 3.68 0.19 0.03", "Zn 68 (4 O) 3.86 -0.20 -0.02", "Zn 27 (4 O) 3.88 -0.12 -0.03", "O 92 (Zn4) 3.90 0.41 0.00", "O 95 (In2GaZn) 3.92 0.13 -0.15"]}, "initial-state_shifts_in_r²SCAN_of_the_cell's_84_O": {"mean_change_from_the_perfect_film_of_the_11_within_4_Å_eV": -0.05, "greatest_eV": {"here": 0.71, "at_the_same_sites_in_the_perfect_film": 0.78}, "number_over_+0.8_eV": {"here": 0, "at_the_same_sites_in_the_perfect_film": 0}}, "rough_addition_to_the_shifts_beside_the_defect_if_it_were_alone,_with_no_background_or_free_carriers,_as_a_point_charge_in_the_film's_calculated_static_permittivity_eV": -0.22, "mean_seconds_for_one_hole_on_16_vCPUs,_with_the_last_two_starting_from_r²SCAN's_orbitals": {"the start in PBEsol": 143, "r²SCAN": 230, "LAK": 235, "HSE06": 1751}, "run_times": ["r²SCAN ground state, with core levels and field gradients, in VASP, 2 runs (156 to 157 atoms): 456 to 526 s each on 16 vCPUs (AMD EPYC).", "single points with a core hole in r²SCAN, then LAK, then HSE06, in VASP, 2 runs (157 atoms): 2,010 to 2,711 s each on 16 vCPUs (AMD EPYC).", "LAK ground state, with core levels and field gradients, in VASP (157 atoms): 542 s on 16 vCPUs (Intel Xeon).", "HSE06 ground state, with core levels and field gradients, in VASP (157 atoms): 2,461 s on 16 vCPUs (Intel Xeon)."]}